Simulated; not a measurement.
{"formula": "Sc6Au5Sn", "space_group": "Immm", "property": "relaxed structure and formation energy", "method": {"name": "r²SCAN", "program": "our DFT code", "known_error": "On alloys and other crystals with few anions or none in our tests, it missed measured formation enthalpies by 0.05 eV per atom and volumes by 1.5% on average. Its competing phases and elements may have used any of our builds. Put on one zero, their energies agreed within 0.13 meV per atom in nine of ten, but about one magnetic run in fifty ended in another state."}, "notes": ["A learned potential took the relaxation's first steps, and DFT finished it. No distortion of lower symmetry was looked for, except any that an order of spins or orbitals brings, so the crystal may be unstable against one.", "The values with spin–orbit coupling rest on a further run, with no atom moved. All the others leave it out. In our tests on six compounds, our DFT code and VASP differed by 0.01 eV per atom on average in the coupling's effect on the formation energy.", "The hull is built from a list of measured and predicted phases of these elements, in the same method. Most of those were relaxed by a learned potential and then loosely by DFT, which in a few left the potential's cell as it was.", "In our tests the cohesive energies of 22 transition metals missed by 0.4 eV per atom on average, and a compound carries its elements' errors in proportion.", "The states at the Fermi level are averaged over about 0.1 eV.", "A label such as Sc1 counts that element's sites, in the structure's order.", "The formation energy is relative to hcp Sc (ferromagnetic in r²SCAN, unlike the real metal; the moments lower that metal by about 40 meV per Sc atom), fcc Au and grey Sn.", "Our list of phases has no other structure of this formula, so none was compared.", "r²SCAN puts grey tin, the reference for Sn, about 0.1 eV per atom too far below white tin, the metal (against the real difference in Mehl et al., arXiv:2010.07168). So a metal's formation energy can be about 0.1 eV too high for each Sn atom, as our fit to measured intermetallics also finds, with a wide scatter. That changes its energy above the hull only where elemental Sn is a competing phase."], "values": {"formation_energy_eV_per_atom": -0.812, "energy_above_hull_meV_per_atom": 33, "cohesive_energy_eV_per_atom": 4.52, "band_gap_eV": 0.0, "states_at_fermi_level_per_eV_per_atom": 0.64, "unenhanced_sommerfeld_coefficient_mJ_per_K2_per_mol_of_atoms": 1.52, "density_g_per_cm3": 9.54, "volume_Å3_per_atom": 19.91, "magnetic_order": "none", "formation_energy_with_spin_orbit_eV_per_atom": -0.837, "band_gap_with_spin_orbit_eV": 0.0, "states_at_fermi_level_with_spin_orbit_per_eV_per_atom": 0.64, "dimensions_of_bonding": 3, "is_polar": false, "nearest_neighbours_Å": {"Sc–Au": 2.9, "Sc–Sn": 3.0}, "neighbours": {"Sc1": "6 Au (2 at 2.90, 2 at 2.91 and 2 at 2.94 Å), 2 Sn at 3.00 Å and 6 Sc (1 at 3.27, 4 at 3.45 and 1 at 3.60 Å)", "Sc2": "7 Au at 2.93 to 2.99 Å, 1 Sn at 3.04 Å and 6 Sc at 3.31 to 3.52 Å", "Au1": "8 Sc (4 at 2.91 and 4 at 2.99 Å), 4 Au at 3.39 Å and 2 Sn at 3.44 Å", "Au2": "8 Sc (2 at 2.90, 4 at 2.93 and 2 at 2.94 Å) and 6 Au (2 at 3.39, 2 at 3.44 and 2 at 3.48 Å)", "Au3": "8 Sc (2 at 2.94, 2 at 2.95 and 4 at 2.99 Å), 2 Sn at 3.35 Å and 4 Au (2 at 3.44 and 2 at 3.48 Å)", "Sn": "8 Sc (4 at 3.00 and 4 at 3.04 Å) and 6 Au (4 at 3.35 and 2 at 3.44 Å)"}, "lowest_mixture_of_other_formulas": [{"formula": "ScAu", "space_group": "Cmcm", "share_of_atoms": 0.767, "formation_energy_eV_per_atom": -0.86, "structure_is_by_analogy": true}, {"formula": "Sc5Sn3", "space_group": "P6_3/mcm", "share_of_atoms": 0.133, "formation_energy_eV_per_atom": -0.753, "structure_is_from": "the Materials Project"}, {"formula": "ScAuSn", "space_group": "F-43m", "share_of_atoms": 0.1, "formation_energy_eV_per_atom": -0.852, "structure_is_from": "the Materials Project"}], "energy_above_that_mixture_meV_per_atom": 33}, "structure": {"cell": {"a": 4.811, "b": 6.874, "c": 14.452}, "sites": [["Sc", "4g", 0, 0.2382, 0], ["Sc", "8l", 0, 0.2562, 0.3288], ["Au", "2b", 0, 0.5, 0.5], ["Au", "4i", 0, 0, 0.1655], ["Au", "4j", 0.5, 0, 0.3391], ["Sn", "2c", 0.5, 0.5, 0]], "relaxed_in": "r²SCAN", "before_relaxation": {"source": "a calculated one from the Alexandria database", "space_group": "Immm", "cell": {"a": 4.828, "b": 6.933, "c": 14.497}, "sites": [["Sc", "4g", 0, 0.2385, 0], ["Sc", "8l", 0, 0.2561, 0.3294], ["Au", "2b", 0, 0.5, 0.5], ["Au", "4i", 0, 0, 0.1658], ["Au", "4j", 0.5, 0, 0.3389], ["Sn", "2c", 0.5, 0.5, 0]]}}, "notes_on_the_results": {"notes": ["The ScAu in the mixture lies 5 meV per atom below a measured form, which is in space group Pm-3m (COD 1510291).", "The relaxed crystal is itself among the listed phases, one from Alexandria.", "No lower state came from starting with parallel or opposed spins."]}, "run_times": {"relaxation_and_ground_state": ["The learned potential PET-MAD, first guess at the structure, which DFT may not use (12 atoms): 21 s on 4 vCPUs (AMD EPYC).", "Our DFT code, r²SCAN single point, 12 runs: from 12 s (12 atoms, 135 k-points, light settings) to 2.1 min (24 atoms, 72 k-points, spin-polarised, light settings) on 4 vCPUs, summing to 7.7 min.", "Our DFT code, r²SCAN relaxation (12 atoms, 160 k-points, 5 steps): 24 s on 4 vCPUs (AMD EPYC 9R45).", "Our DFT code, r²SCAN single point with band energies (12 atoms, 192 k-points, bands at 175 k-points): 13 s on 16 vCPUs (AMD EPYC).", "Our DFT code, r²SCAN single point with density of states (12 atoms, 72 k-points, 576-point k-mesh for the density of states): 22 s on 4 vCPUs (Intel Xeon 6975P-C).", "Our DFT code, r²SCAN+SOC single point with density of states (12 atoms, 72 k-points, 576-point k-mesh for the density of states): 34 s on 16 vCPUs (AMD EPYC).", "Together these used 48 vCPU-minutes."]}}